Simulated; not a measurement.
{"material": "amorphous Hf₃₇La₃₁Al₂₅Zr₇ oxynitride with 22% N", "nominal_atomic_percent": {"Al": 9.81, "Hf": 14.51, "La": 12.16, "N": 13.37, "O": 47.41, "Zr": 2.75}, "how_its_cells_were_made": "The learned potential PET-MAD-S 1.6 cooled 6 melts of about 99 atoms (starting temperature 4300 to 4500 K) at 94 to 99 K/ps, with its pressure corrected to DFT's, to 45% of their starting temperature, and then to 300 K in a few ps. VASP, in r²SCAN+rVV10 without spin, then relaxed each glass's atoms and volume at 0 K. Springs kept the hot anions from pairing. So fast a quench leaves more disorder than a real glass has, and the composition may really crystallise or unmix.", "cell": "Number 5 of 6. One cell's values scatter about the glass's.", "atoms_in_the_cell": {"Al": 9, "Hf": 14, "La": 12, "N": 13, "O": 46, "Zr": 3}, "structure": {"method": "A learned potential's quench, last relaxed in r²SCAN+rVV10 by our DFT code.", "cubic_cell_side_angstrom": 11.045, "positions_angstrom": {"Al": [[8.47, 0.03, 6.75], [6.91, 5.95, 1.24], [9.57, 6.37, 4.94], [9.66, 6.41, 0.29], [8.76, 3.34, 1.84], [7.46, 8.78, 4.85], [3.82, 3.52, 4.49], [0.7, 6.84, 2.63], [1.6, 3.55, 8.74]], "Hf": [[7.72, 0.39, 1.54], [5.63, 3.23, 1.62], [0.63, 2.14, 0.83], [0.01, 6.24, 8.04], [0.91, 4.0, 3.67], [4.97, 7.0, 9.97], [2.56, 4.62, 0.22], [9.02, 8.55, 2.22], [2.67, 9.24, 4.9], [10.61, 9.02, 6.63], [6.81, 5.71, 4.2], [5.01, 10.17, 0.41], [10.92, 0.72, 8.7], [7.21, 1.5, 9.46]], "La": [[3.4, 5.96, 6.74], [3.35, 1.38, 9.81], [2.04, 1.32, 5.87], [10.03, 0.28, 4.04], [9.28, 3.0, 6.4], [2.3, 9.15, 8.82], [0.83, 9.73, 1.22], [7.66, 6.14, 7.7], [8.58, 9.18, 9.85], [3.76, 6.5, 2.98], [5.51, 9.41, 7.44], [5.88, 0.85, 4.49]], "N": [[2.57, 2.52, 0.91], [10.77, 9.67, 8.57], [9.26, 1.82, 8.93], [0.55, 3.77, 10.32], [1.56, 1.78, 8.15], [3.1, 10.62, 0.85], [3.32, 3.84, 9.44], [9.91, 7.01, 6.6], [5.59, 0.58, 1.93], [9.19, 10.12, 0.87], [10.7, 7.45, 1.31], [7.22, 4.39, 2.34], [8.8, 9.54, 5.87]], "O": [[0.86, 9.95, 5.39], [7.5, 10.83, 8.2], [10.55, 9.32, 3.21], [0.89, 0.71, 2.36], [4.04, 2.38, 5.81], [6.06, 5.47, 10.77], [8.41, 1.77, 2.89], [5.2, 8.22, 0.47], [6.9, 10.94, 10.7], [3.36, 10.9, 4.08], [5.57, 1.99, 8.39], [8.47, 7.36, 3.91], [9.78, 6.75, 9.6], [9.13, 4.74, 0.53], [10.58, 3.27, 2.23], [8.35, 2.23, 0.39], [10.21, 0.64, 6.66], [4.47, 10.34, 9.48], [1.38, 7.62, 7.37], [9.77, 4.61, 8.02], [6.08, 6.75, 2.64], [4.01, 7.77, 8.33], [8.1, 7.21, 0.78], [5.69, 2.52, 10.8], [2.32, 2.56, 3.74], [7.78, 1.32, 5.79], [0.05, 2.87, 5.06], [6.74, 7.21, 5.72], [0.67, 0.59, 10.59], [6.0, 9.76, 5.24], [6.72, 7.9, 8.98], [4.71, 2.58, 3.23], [3.74, 7.6, 5.15], [10.97, 5.91, 3.98], [8.45, 4.98, 5.24], [4.24, 4.62, 1.47], [2.59, 4.88, 4.61], [5.11, 4.87, 4.7], [3.16, 10.05, 6.79], [7.49, 3.8, 8.95], [1.94, 8.07, 3.14], [1.4, 4.85, 7.57], [1.64, 5.4, 2.05], [5.38, 5.57, 8.1], [3.1, 6.51, 10.66], [7.78, 9.96, 3.24]], "Zr": [[5.4, 3.87, 9.19], [3.24, 1.03, 2.33], [9.44, 3.68, 9.83]]}}, "density": {"method": "The volume that VASP's r²SCAN+rVV10 gave after the learned potential's quench.", "known_error": "It was 4% from the measured density (root mean square) in 45 oxide glasses and dense films.", "g_per_cm3": 6.9}, "thermal_conductivity": {"method": "Calculated by the harmonic theory of Allen and Feldman, in r²SCAN+rVV10 without spin, by our plane-wave PAW DFT code. That relaxed the cell's atoms again at its volume, to 0.003 eV/Å, and found its force constants by perturbation theory, at 500 eV and Γ. They were interpolated to 4×4×4 wavevectors, with the long-ranged forces of the Born charges. A mode's diffusivity sums its couplings to the others by the heat flux, and we gave that sum's delta function a Gaussian's standard deviation of 1.1 meV, which is four spacings of the lower half of the modes. The modes have Bose–Einstein statistics, and the structure is frozen at every temperature. Anharmonicity, the long free paths of sound waves, any electrons' heat and a film's interfaces are left out.", "known_error": "It usually reads low, and it failed its check on films. For about 55 bulk oxide glasses at room temperature, it gave a median 0.8 of the measured value, and 0.65 to 1.1 for eight in ten. About a quarter of those were measured as diffusivities, which we multiplied by our own heat capacities. For 19 oxide and nitride films the median was 0.8 too, but that range was 0.5 to 1.6, and it predicted the changes between one laboratory's films no better than assuming none. In–Zn and In–Ga–Zn oxides read 0.45 to 0.75, and no oxide of Hf or Zr could be checked. Other temperatures are nearly unchecked, and the cold values can be much lower still, as Si₃N₄'s was at 100 K.", "at_300_k_w_per_m_k": 0.721, "along_x_y_and_z_at_300_k_w_per_m_k": [0.761, 0.727, 0.675], "by_temperature_w_per_m_k": {"100 K": 0.372, "150 K": 0.503, "200 K": 0.6, "250 K": 0.671, "300 K": 0.721, "400 K": 0.784, "500 K": 0.818, "600 K": 0.839}}, "dielectric_response": {"method": "Perturbation theory in r²SCAN+rVV10 by our DFT code, on a shifted 2×2×2 mesh, with the ions' part from the harmonic modes at Γ. One soft mode can dominate that part in a cell.", "known_error": "These weren't themselves checked against measurements. In 356 oxide cells both constants were a median 2% above those of a method in VASP, whose static constant erred by about 25% against measured oxides. That one was 1.6 to 1.8 times too high for five of nine films with much La or Zr, and only 0.4 to 0.6 of the four highest measured constants, those of Nb₂O₅, SrTa₂O₆, LaLuO₃ and a bismuth borate.", "electronic_dielectric_constant": 4.58, "static_dielectric_constant": 20.9, "mean_born_charges_e": {"Al": 2.83, "Hf": 4.52, "La": 4.14, "N": -2.96, "O": -2.49, "Zr": 4.92}}, "run_times": ["r²SCAN+rVV10 relaxation, perturbation theory with a field and Allen–Feldman sums in our DFT code (97 atoms): 700 s on 16 vCPUs (AMD EPYC)."]}